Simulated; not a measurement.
{"formula": "Rb2MnBr6", "space_group": "Fm-3m", "property": "relaxed structure and formation energy", "method": {"name": "r²SCAN+U+rVV10 (U = 1.7 eV on Mn)", "program": "dft", "known_error": "On oxides and halides with a U in our tests, it missed measured formation enthalpies by 0.03 eV per atom and volumes by 2% on average. Its competing phases and elements may have used any of our builds. Put on one zero, their energies agreed within 0.13 meV per atom in nine of ten, but about one magnetic run in fifty ended in another state."}, "notes": ["A learned potential took the relaxation's first steps, and DFT finished it. No distortion of lower symmetry was looked for, except any that an order of spins or orbitals brings, so the crystal may be unstable against one.", "The hull is built from a list of measured and predicted phases of these elements, in the same method. Most of those were relaxed by a learned potential and then loosely by DFT, which in a few left the potential's cell as it was.", "The energies of the metals with a U, and of O₂, F₂ and Cl₂, each have a shift that is fitted to measured formation enthalpies.", "The formation energy is relative to bcc Rb, Mn's fitted energy and solid Br₂.", "Our list of phases has no other structure of this formula, so none was compared.", "Its gap is called direct or indirect in the zone of the magnetic cell, which is twice as large as the crystal's primitive cell and folds its bands.", "In our tests on five chlorides and bromides, the gap in r²SCAN with a U was up to 1.5 eV too narrow.", "r²SCAN+U+rVV10 can choose the wrong magnetic order, or give one to a crystal that really has none."], "caution": "Some of these results are doubtful; see the notes after them.", "values": {"formation_energy_eV_per_atom": -1.328, "energy_above_hull_meV_per_atom": 25, "band_gap_eV": 0.43, "gap_is_direct": false, "least_direct_gap_eV": 0.46, "density_g_per_cm3": 4.29, "volume_Å3_per_atom": 30.31, "magnetic_order": "antiferromagnetic", "kind_of_order_is_decided_in_this_method": true, "net_moment_μB_per_formula_unit": 0.0, "dimensions_of_bonding": 3, "is_polar": false, "nearest_neighbours_Å": {"Mn–Br": 2.48, "Rb–Br": 3.64}, "neighbours": {"Rb": "12 Br at 3.64 Å [RbBr₁₂ cuboctahedron]", "Mn": "6 Br at 2.48 Å [MnBr₆ octahedron]", "Br": "1 Mn at 2.48 Å and 4 Rb at 3.64 Å"}, "lowest_mixture_of_other_formulas": [{"formula": "RbMnBr3", "space_group": "Pnma", "share_of_atoms": 0.556, "formation_energy_eV_per_atom": -1.585, "structure_is_by_analogy": true}, {"formula": "RbBr3", "space_group": "Pnma", "share_of_atoms": 0.444, "formation_energy_eV_per_atom": -1.063, "structure_is_by_analogy": true}], "energy_above_that_mixture_meV_per_atom": 25}, "structure": {"cell": {"a": 10.295}, "sites": [["Rb", "8c", 0.25, 0.25, 0.25], ["Mn", "4a", 0, 0, 0], ["Br", "24e", 0.2408, 0, 0]], "relaxed_in": "r²SCAN+U+rVV10 (U = 1.7 eV on Mn)", "before_relaxation": {"source": "a calculated one from the Alexandria database", "space_group": "Fm-3m", "cell": {"a": 10.664}, "sites": [["Rb", "8c", 0.25, 0.25, 0.25], ["Mn", "4a", 0, 0, 0], ["Br", "24e", 0.2315, 0, 0]]}}, "notes_on_the_results": {"notes": ["The relaxed crystal is itself among the listed phases, one built by analogy with a form of Rb₂MnCl₆.", "Occupations of the d shells' natural orbitals, out of 1 for each spin, with U = 1.7 eV on Mn: Mn, majority 1.00 × 3, 0.75 × 2 and minority 0.28 × 2, 0.07 × 3.", "The electrons with a U may settle in several states, and this is the lowest that a search found in this cell."]}, "run_times": {"relaxation_and_ground_state": ["The learned potential PET-OMat, first guess at the structure, which DFT may not use (9 atoms): 6 s on 4 vCPUs (Intel Xeon).", "r²SCAN+U+rVV10 single point, 10 runs (spin-polarised): from 9 s (9 atoms, 3×3×3 k-mesh) to 20 s (18 atoms, 16 k-points, light settings) on 4 vCPUs (Intel Xeon), summing to 2.4 min.", "r²SCAN+U+rVV10 single point, 4 runs (spin-polarised): from 5 s (18 atoms, 64 k-points, light settings) to 12 s (18 atoms, 256 k-points) on 16 vCPUs, summing to 35 s.", "r²SCAN+U+rVV10 relaxation, 2 runs (9 atoms, spin-polarised): 10 s (5×5×5 k-mesh, 3 steps) and 11 s (4×4×4 k-mesh, 6 steps) on 16 vCPUs (Intel Xeon).", "r²SCAN+U+rVV10 search for the lowest filling of the orbitals (18 atoms, 4 k-points, spin-polarised, light settings): 28 s on 4 vCPUs (Intel Xeon).", "r²SCAN+U+rVV10 single point with band energies, 2 runs (18 atoms, 256 k-points, spin-polarised): 19 s (bands at 8 k-points) and 35 s (bands at 35 k-points) on 16 vCPUs.", "Together these used 41 vCPU-minutes."]}}